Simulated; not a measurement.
{"formula": "GdRh3", "space_group": "P6_3/mmc", "property": "Mössbauer parameters", "of": {"nucleus": "155Gd"}, "method": {"name": "r²SCAN", "program": "dft", "known_error": "In our tests its isomer shifts missed 17 measured ones by 0.02 mm/s on average, of a range of 0.7."}, "notes": ["The parameters are for atoms at rest. Velocities are for the γ ray of 86.5 keV. The coupling is eQVzz, for the ground level's tabulated quadrupole moment Q of +1270 mb (Stone, IAEA, INDC(NDS)-0833, 2021). A site's number counts its element's sites in the structure's order.", "The isomer shift is against a source in SmPd₃, from the density at the nucleus by a straight line that is fitted to the measured shifts of 17 sites. Thirteen of those sites are in closely related silicides, and none is in an oxide. In our tests on three metals, Vzz was 0.4 to 1.6 times the measured one.", "Spin–orbit coupling is left out, which can move the gradients at and beside Gd. In our tests it moved some heavy elements' by next to nothing, and Bi's in Bi₂Se₃ by over half.", "The gradients are those of the magnetic state, whose order, uneven filling of the orbitals or slight distortion can give a site a gradient or an asymmetry that the structure's symmetry forbids.", "The remaining notes are on the crystal's structure and ground state.", "r²SCAN can choose the wrong magnetic order in a metal."], "structure": {"cell": {"a": 5.239, "c": 17.425}, "sites": [["Gd", "2c", "1/3", "2/3", 0.25], ["Gd", "4f", "1/3", "2/3", 0.0421], ["Rh", "2a", 0, 0, 0], ["Rh", "2b", 0, 0, 0.25], ["Rh", "2d", "1/3", "2/3", 0.75], ["Rh", "12k", 0.1671, 0.3342, 0.6269]], "relaxed_in": "r²SCAN", "starting_structure": "a calculated one from the Materials Project"}, "values": {"sites": {"Gd1": {"isomer_shift_mm_per_s": 0.38, "quadrupole_coupling_mm_per_s": 6.69, "Vzz_1e21_V_per_m2": 15.2, "asymmetry": 0, "Vzz_axis": "along c"}, "Gd2": {"isomer_shift_mm_per_s": 0.23, "quadrupole_coupling_mm_per_s": 1.36, "Vzz_1e21_V_per_m2": 3.09, "asymmetry": 0, "Vzz_axis": "along c"}}, "mean_isomer_shift_mm_per_s": 0.28}, "ground_state": {"method": "r²SCAN", "program": "dft", "energy_above_hull_meV_per_atom": 0, "magnetic_order": "ferromagnetic"}, "notes_on_the_results": {"notes": ["No hyperfine field is given, since in our tests at Eu and Gd its contact part was 3 to 8 times the whole measured field."]}, "run_times": {"this_property": ["r²SCAN single point with electric field gradients, 3 runs (24 atoms, spin-polarised): from 1.7 min (300 k-points) to 5.2 min (576 k-points) on 16 vCPUs (AMD EPYC), summing to 11 min.", "r²SCAN single point with electric field gradients (24 atoms, 576 k-points, spin-polarised): 48 min on 32 vCPUs (Intel Xeon).", "Together these used 29 vCPU-hours."]}}